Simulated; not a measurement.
{"fragment": "HCO", "formula": "CHO", "covered_by": "N(CH3)2*, 5 in the cell, or 4.5 a nm²", "face": "Mo(110)", "about": "Part of a network of reactions for the thermal atomic layer deposition of Mo on itself. The slab was cut from the crystal at rev-vdW-DF2's lattice (a = 3.149 Å), and is 6.7 Å thick, with its lowest 50% of atoms held. In rev-vdW-DF2's tests of this slab with Cl, CO and an adatom, a finer k-mesh than the energies' moved an energy of adsorption by up to 0.03 eV (1.5%), a wider cell (where the site was the same) by 0.02 eV (0.8%), and more held layers by 0.02 eV (0.9%), where the percentages are of those energies' mean size. ", "method": "Plane-wave PAW DFT in our DFT code. rev-vdW-DF2 made the structures and vibrations, from starts that learned potentials proposed, and r²SCAN+rVV10, optB88-vdW and RPBE are single points on those structures. optB88-vdW is close kin to rev-vdW-DF2, so their agreement shows little. RPBE has no dispersion, so it binds large fragments too weakly, to the slab and to each other. A star marks what is adsorbed. Energies are electronic, with no zero-point energy unless they say so. PET-MAD ran with D3 dispersion. The slab is Mo64, with its lowest 32 atoms held, in a cell of 1.12 nm² by 22.5 Å, with a dipole correction. Its k-mesh is 2×2 shifted for structures and 3×3 for energies, which are extrapolated from a Gaussian smearing of 0.2 eV. Each energy had a search for lower electronic states. rev-vdW-DF2's also tested for a magnet, and the other methods have spin only where it found one. In a bond or a structure the slab's atoms are marked (s) and the layer's (l), and z is from the slab's highest atom under the layer alone. Atoms count as bonded within 1.22 times the sum of their covalent radii plus 0.1 Å, and hollows of different stacking aren't told apart. Wavenumbers are with the slab held still, so by the reduced mass the stretch of a bond to one of its atoms is too low, by up to about half where that atom is much the lighter. The layer is held still too, so the stretch of a heavy atom's bond to one of its light atoms can be several times too low. The layer's copies are spectators, and whatever the equation names is added to them. Every structure has that same count, which stay whole on the slab but are arranged anew, and its energy is taken against the layer alone, as its own search arranged it, which needn't be the lowest way. What is added can squeeze the spectators into the rest of a small cell, which can cost more than on a wide face at this coverage. Only a metal atom that is added, bare or in a complex, may bond to spectators, and not if one of its ligands is their like. Any other bond to one counts as another species, and so as another step. Whether such a layer would form, or last at a process's temperature, isn't tested here.", "the_layer_alone_in_rev-vdW-DF2": {"copies_by_their_bonds": {"N to 2 Mo": 3, "H to 1 Mo; N to 2 Mo": 2}}, "known_errors": ["Against 9 binding energies of H, O and small molecules on Ru, Rh and Ir, derived from measurements, the mean absolute error was 0.33 eV (29% of the mean size) in rev-vdW-DF2, 0.49 (43%) in r²SCAN+rVV10, 0.33 (29%) in optB88-vdW and 0.29 (25%) in RPBE. In rev-vdW-DF2, all of them were too strong. RPBE's error is mostly that of NH₃ and two alkanes, which it binds too weakly or not at all. In rev-vdW-DF2, 7 differences between them of over 0.2 eV (0.61 on average) were 25% off, and 100% had the right sign. So rev-vdW-DF2 missed our pass mark (0.2 eV and 25%, with differences under 50% off and 85% right in sign). Trends between faces are barely tested. No measured case had a halogen, a precursor or a large ligand, or was on Mo or a compound.", "That check is of clean faces. Among spectators only two values were checked, water's binding among O on Ru and CO's barrier to burning among O on Rh (with 0.44 of a layer, against the measured 0.5), and the mean absolute error was 0.18 eV (20% of the mean size) in rev-vdW-DF2, 0.33 (37%) in r²SCAN+rVV10, 0.18 (21%) in optB88-vdW and 0.27 (30%) in RPBE. These are too few for a pass.", "A lower arrangement may exist. A fragment that is no step's reactant has seldom had such a start.", "Of 161 random states and tops on covered faces, a search twice as long from another seed found one lower by over 0.1 eV for 29 (18%), by 1.12 eV at most, and only a higher one for 25. It found one for 1 of the 2 that had none.", "In 14 random cases with no spin in the narrower cells, VASP's r²SCAN+rVV10 gave the saddles' heights over their two ends within 0.008 eV of this program's on average (1.0% of their mean size), and 0.04 eV at worst."], "search": "The learned potential PET-MAD relaxed 72 starts, and then 32 changes to the lowest. Some were set aside, as it broke up (2 starts). Another learned potential relaxed the lowest again. DFT relaxed 4 of the proposed structures.", "reaction": "CH4(g) + H2O(g) → HCO* + 2.5 H2(g)", "its_energy_eV": {"covered": {"rev-vdW-DF2": 0.64, "r²SCAN+rVV10": 0.62, "optB88-vdW": 0.63, "RPBE": 1.74, "range": "1.12 eV, 123% of their mean size (0.02 eV without RPBE)", "signs": "agree"}, "clean": {"rev-vdW-DF2": 0.19, "r²SCAN+rVV10": 0.25, "optB88-vdW": 0.16, "RPBE": 0.96}}, "rise_from_the_clean_face_eV": {"rev-vdW-DF2": 0.45, "r²SCAN+rVV10": 0.37, "optB88-vdW": 0.48, "RPBE": 0.78, "range": "0.41 eV, 79% of their mean size (0.11 eV without RPBE)", "signs": "agree"}, "in_rev-vdW-DF2": {"bonded": "C to 3 Mo; O to 3 Mo", "bonded_on_the_clean_face": "C to 3 Mo; O to 2 Mo", "bonds_to_the_slab_Å": {"C1–Mo(s)": [2.12, 2.3, 2.37], "O3–Mo(s)": [2.13, 2.32, 2.36]}, "own_bonds_Å": {"C1–H2": 1.11, "C1–O3": 1.39}, "bader_charge_e": -1.18, "bader_charges_e": {"C1": -0.09, "H2": 0.01, "O3": -1.1}, "work_function_eV": {"the_layer_alone": 3.08, "with_it": 3.12}, "wavenumbers_cm-1": "148 254 285 349 540 779 937 1236 2864", "to_the_nearest_spectators_Å": ["C1–H(l) 2.46", "C1–H(l) 2.49", "C1–N(l) 2.89"], "structure_Å": "C1 0.00 0.00 1.28; H2 0.23 -0.21 2.34; O3 -1.13 0.81 1.25; Mo(s) -1.40 -0.87 -0.32; Mo(s) 1.31 -0.79 -0.19; Mo(s) 0.38 1.70 -0.34; Mo(s) -2.40 1.73 -0.21; H(l) -1.72 -1.61 1.99; H(l) 1.08 2.14 1.93; N(l) 2.72 -0.92 1.57"}, "run_times": ["a search for a fragment's layers with the learned potential PET-MAD (136 atoms): 2,316 s on 16 vCPUs (AMD EPYC).", "anneals by molecular dynamics, and relaxations with a learned potential, and not DFT (109 atoms): 113 s on one shared H100.", "relaxations with a learned potential, and not DFT, 2 runs (109 to 112 atoms): 2 s each on one shared H100.", "rev-vdW-DF2 relaxation of a slab in our DFT code, 9 runs (109 to 112 atoms): 74 to 259 s each on 16 vCPUs (AMD EPYC, Intel Xeon).", "rev-vdW-DF2 single point on a slab in our DFT code, with a search for lower electronic states, 5 runs (109 to 112 atoms): 26 to 1,007 s each on 16 vCPUs (AMD EPYC, Intel Xeon).", "a search for a fragment's poses with the learned potential PET-MAD (67 atoms): 72 s on 16 vCPUs (AMD EPYC).", "a search for a fragment's poses among spectators with the learned potential PET-MAD (112 atoms): 560 s on 16 vCPUs (AMD EPYC).", "r²SCAN+rVV10 single point on a slab in our DFT code, with a search for lower electronic states, 2 runs (109 to 112 atoms): 159 to 162 s each on 16 vCPUs (AMD EPYC).", "optB88-vdW single point on a slab in our DFT code, with a search for lower electronic states, 2 runs (109 to 112 atoms): 46 to 76 s each on 16 vCPUs (AMD EPYC, Intel Xeon).", "RPBE single point on a slab in our DFT code, with a search for lower electronic states, 2 runs (109 to 112 atoms): 58 to 139 s each on 16 vCPUs (AMD EPYC, Intel Xeon).", "rev-vdW-DF2 force constants of an adsorbate by finite differences in our DFT code (112 atoms): 296 s on 16 vCPUs (AMD EPYC)."]}